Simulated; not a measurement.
{"formula": "LaMgPd2", "space_group": "Pmmn", "property": "relaxed structure and formation energy", "method": {"name": "r²SCAN", "program": "dft", "known_error": "On alloys and other crystals with few anions or none in our tests, it missed measured formation enthalpies by 0.05 eV per atom and volumes by 1.5% on average. Its competing phases and elements may have used any of our builds. Put on one zero, their energies agreed within 0.13 meV per atom in nine of ten, but about one magnetic run in fifty ended in another state."}, "notes": ["A learned potential took the relaxation's first steps, and DFT finished it. No distortion of lower symmetry was looked for, except any that an order of spins or orbitals brings, so the crystal may be unstable against one.", "The hull is built from a list of measured and predicted phases of these elements, in the same method. Most of those were relaxed by a learned potential and then loosely by DFT, which in a few left the potential's cell as it was.", "In our tests the cohesive energies of 22 transition metals missed by 0.4 eV per atom on average, and a compound carries its elements' errors in proportion.", "The states at the Fermi level are averaged over about 0.1 eV.", "The formation energy is relative to double hcp La, hcp Mg and fcc Pd (ferromagnetic in r²SCAN, unlike the real metal; the moments lower that metal by about 10 meV per Pd atom)."], "caution": "Some of these results are doubtful; see the notes after them.", "values": {"formation_energy_eV_per_atom": -0.742, "energy_above_hull_meV_per_atom": 39, "cohesive_energy_eV_per_atom": 4.2, "band_gap_eV": 0.0, "states_at_fermi_level_per_eV_per_atom": 0.43, "unenhanced_sommerfeld_coefficient_mJ_per_K2_per_mol_of_atoms": 1.01, "density_g_per_cm3": 7.14, "volume_Å3_per_atom": 21.85, "magnetic_order": "none", "dimensions_of_bonding": 3, "is_polar": false, "nearest_neighbours_Å": {"Mg–Pd": 2.69, "La–Pd": 3.1}, "neighbours": {"La": "8 Pd (2 at 3.10, 2 at 3.15 and 4 at 3.18 Å) and 6 Mg (2 at 3.53, 2 at 3.61 and 2 at 3.63 Å)", "Mg": "6 Pd (4 at 2.69 and 2 at 2.71 Å) and 6 La (2 at 3.53, 2 at 3.61 and 2 at 3.63 Å) [distorted icosahedron]", "Pd": "3 Mg (2 at 2.69 and 1 at 2.71 Å), 3 Pd (1 at 2.88 and 2 at 2.97 Å) and 4 La (1 at 3.10, 1 at 3.15 and 2 at 3.18 Å)"}, "lowest_mixture_of_other_formulas": [{"formula": "LaPd", "space_group": "Cmcm", "share_of_atoms": 0.5, "formation_energy_eV_per_atom": -0.844, "structure_is_from": "the Materials Project"}, {"formula": "MgPd", "space_group": "Pm-3m", "share_of_atoms": 0.5, "formation_energy_eV_per_atom": -0.717, "structure_is_from": "the Materials Project"}], "energy_above_that_mixture_meV_per_atom": 39}, "structure": {"origin_choice": 2, "cell": {"a": 4.537, "b": 6.956, "c": 5.54}, "sites": [["La", "2a", 0.25, 0.25, 0.1697], ["Mg", "2b", 0.25, 0.75, 0.3414], ["Pd", "4e", 0.25, 0.0426, 0.6649]], "relaxed_in": "r²SCAN", "before_relaxation": {"source": "a calculated one from the Alexandria database", "space_group": "Pmmn", "origin_choice": 2, "cell": {"a": 4.606, "b": 6.924, "c": 5.522}, "sites": [["La", "2a", 0.25, 0.25, 0.1705], ["Mg", "2b", 0.25, 0.75, 0.3329], ["Pd", "4e", 0.25, 0.04, 0.6684]]}}, "notes_on_the_results": {"notes": ["Another structure of this formula, one from Alexandria in space group R-3m, lies 16 meV per atom below the crystal. That structure has a formation energy of −0.758 eV per atom and 21.8 Å³ per atom, and is listed with 4 atoms in its primitive cell. On its own mesh of k-points, that structure's gap is zero in r²SCAN.", "No lower state came from starting with parallel or opposed spins."]}, "run_times": {"relaxation_and_ground_state": ["The learned potential PET-MAD, first guess at the structure, which DFT may not use (8 atoms): 14 s on 4 vCPUs (AMD EPYC).", "r²SCAN single point, 8 runs (8 atoms): from 8 s (192 k-points, light settings) to 29 s (180 k-points, spin-polarised, light settings) on 4 vCPUs, summing to 2.8 min.", "r²SCAN single point, 4 runs (16 atoms, 96 k-points, spin-polarised, light settings): 14 to 23 s each on 16 vCPUs (Intel Xeon), summing to 70 s.", "r²SCAN relaxation, 2 runs (8 atoms): 11 s (240 k-points, 5 steps) and 13 s (480 k-points, 4 steps) on 16 vCPUs (Intel Xeon).", "r²SCAN single point with band energies (8 atoms, 240 k-points, bands at 240 k-points): 12 s on 16 vCPUs (Intel Xeon).", "Together these used 40 vCPU-minutes."]}}